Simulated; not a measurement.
{"formula": "TlAgMgCl4", "space_group": "P2_1/m", "property": "electric field gradients and quadrupole couplings", "method": {"name": "r²SCAN+rVV10", "program": "dft", "known_error": "In our tests on 74 crystals, 83 quadrupole couplings of various elements lay typically 10% from the measured ones, and within 25% four times in five, though small ones can be far off."}, "notes": ["The gradients are for atoms at rest. Vzz is the tensor's principal value of largest size. A coupling is the size of eQVzz/h, for the isotope's tabulated quadrupole moment Q (Stone, IAEA, INDC(NDS)-0833, 2021). A site's number counts its element's sites in the structure's order.", "Spin–orbit coupling is left out, which can move the gradients at and beside Tl. In our tests it moved some heavy elements' by next to nothing, and Bi's in Bi₂Se₃ by over half.", "We haven't compared a gradient at Tl with measurement, so the known error doesn't cover it.", "The remaining notes are on the crystal's structure and ground state.", "r²SCAN+rVV10 puts Cu's and Ag's filled d levels too high, so such a compound's gap is typically 1 to 2 eV too narrow, and can close.", "With spin–orbit coupling a gap in r²SCAN+rVV10 is usually too narrow, so it needn't be nearer the real one than the gap without."], "caution": "Some of these results are doubtful; see the notes after them.", "structure": {"cell": {"a": 6.358, "b": 6.894, "c": 8.565, "beta": 105.79}, "sites": [["Tl", "2e", 0.2344, 0.25, 0.0504], ["Ag", "2e", 0.1944, 0.25, 0.5387], ["Mg", "2e", 0.7686, 0.25, 0.6739], ["Cl", "2e", 0.5224, 0.25, 0.4188], ["Cl", "2e", 0.624, 0.25, 0.8937], ["Cl", "4f", 0.0293, -0.001, 0.7165]], "relaxed_in": "r²SCAN+rVV10", "starting_structure": "a calculated one from the Alexandria database"}, "values": {"sites": {"Tl": {"Vzz_1e21_V_per_m2": -5.51, "asymmetry": 0.22}, "Ag": {"Vzz_1e21_V_per_m2": -6.14, "asymmetry": 0.74}, "Mg": {"Vzz_1e21_V_per_m2": 0.88, "asymmetry": 0.52, "isotope": "25Mg", "quadrupole_coupling_size_MHz": 4.22, "highest_NQR_line_MHz": 1.21}, "Cl1": {"Vzz_1e21_V_per_m2": -6.78, "asymmetry": 0.17, "Vzz_axis": "along b", "isotope": "35Cl", "quadrupole_coupling_size_MHz": 13.4, "highest_NQR_line_MHz": 6.73}, "Cl2": {"Vzz_1e21_V_per_m2": 5.01, "asymmetry": 0.16, "Vzz_axis": "towards a neighbouring Mg", "isotope": "35Cl", "quadrupole_coupling_size_MHz": 9.89, "highest_NQR_line_MHz": 4.97}, "Cl3": {"Vzz_1e21_V_per_m2": 1.34, "asymmetry": 0.84, "Vzz_axis": "at 78° to its shortest bond (to Mg)", "isotope": "35Cl", "quadrupole_coupling_size_MHz": 2.64, "highest_NQR_line_MHz": 1.47}}}, "ground_state": {"method": "r²SCAN+rVV10", "program": "dft", "energy_above_hull_meV_per_atom": 88, "magnetic_order": "none"}, "notes_on_the_results": {"notes": ["By Löwdin's projections, Cl1's p orbital along the axis of Vzz holds 1.96 electrons, and the two across it 1.85 each on average; Cl2's p orbital along the axis of Vzz holds 1.83 electrons, and the two across it 1.90 each on average; Cl3's p orbital along the axis of Vzz holds 1.85 electrons, and the two across it 1.88 each on average. These counts move charge from anions to cations, so they compare only between sites with like neighbours, and to about 0.03 electron. In our tests an imbalance of under 0.2 electron followed the gradient poorly.", "Where the asymmetry is near 1, Vzz's sign and axis say little."]}, "run_times": {"this_property": ["r²SCAN+rVV10 single point with electric field gradients (14 atoms, 120 k-points): 12 s on 16 vCPUs (Intel Xeon).", "r²SCAN+rVV10 single point (14 atoms, 120 k-points): 15 s on 16 vCPUs (Intel Xeon).", "Together these used 7.2 vCPU-minutes."]}}